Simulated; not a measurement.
{"formula": "CsRbAgCl4", "space_group": "Cmcm", "property": "Bader charges", "method": {"name": "r²SCAN+rVV10, with Bader's analysis of the density", "program": "our DFT code", "known_error": "In our tests on over 100 crystals, our DFT code's and VASP's mean charges of an element differed by 0.01 e in the median, and by about 0.3 e at most, in perchlorates, where our DFT code's match a calculation with all the electrons."}, "notes": ["Sites are numbered by element in the order of the structure's list, and are given only where an element's atoms differ by 0.05 e or more.", "A Bader charge is not an oxidation state: in a salt it's usually smaller, and in an alloy it also counts how the atoms share the space.", "Our own script averages the atoms' charges, and gives any maximum of the density on a bond between two like atoms of a non-metal or metalloid to those atoms.", "Electrons between the atoms, as in an electride, count as an atom's unless the density has a maximum there."], "caution": "The crystal's structure or ground state is in some doubt; see the notes after the results.", "values": {"mean_charges_e": {"Cs": 0.86, "Rb": 0.88, "Ag": 0.83, "Cl": -0.64}, "charges_of_unlike_sites_e": {"Cl1": -0.72, "Cl2": -0.7, "Cl3": -0.58}, "mean_basin_volumes_Å3": {"Cs": 36.5, "Rb": 29.0, "Ag": 15.6, "Cl": 31.2}}, "structure": {"cell": {"a": 7.136, "b": 16.66, "c": 7.125}, "sites": [["Cs", "4c", 0, 0.1048, 0.25], ["Rb", "4c", 0, 0.389, 0.25], ["Ag", "4c", 0, 0.7475, 0.25], ["Cl", "4c", 0, 0.5895, 0.25], ["Cl", "4c", 0, 0.9039, 0.25], ["Cl", "8d", 0.25, 0.25, 0]], "relaxed_in": "r²SCAN+rVV10", "starting_structure": "a calculated one from the Alexandria database"}, "ground_state": {"method": "r²SCAN+rVV10", "program": "our DFT code", "energy_above_hull_meV_per_atom": 32, "magnetic_order": "none"}, "notes_on_the_results": {"notes": ["The basins leave out 3% of the cell, where the density is under 0.001 electrons per bohr³.", "The remaining notes are on the crystal's structure and ground state.", "By the formula's charges, there are holes on its Ag or its anions, which r²SCAN+rVV10 may spread too far. So the real crystal may have moments or a gap, as most other salts with such holes do in our calculations."]}, "run_times": {"this_property": ["Our DFT code, r²SCAN+rVV10 single point with Bader charges (14 atoms, 200 k-points): 22 s on 16 vCPUs (Intel Xeon)."]}}